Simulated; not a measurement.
{"formula": "Mn2Al3Si3O11(OH)3", "space_group": "P2_1/m", "property": "a first look at the mean thermal expansion and, from orthorhombic up, each axis's", "method": {"name": "quasi-harmonic phonons in a learned potential, starting from the crystal as relaxed in r²SCAN+U (U = 1.7 eV on Mn)", "program": "the learned potential PET-OMat", "settings": {"potential": "PET-OMat"}, "run_in": "PET-OMat", "by_quantity": ["bulk modulus: PET-OMat, Reuss's bound at 300 K, on a structure that the potential relaxed and DFT didn't", "Grüneisen parameter: PET-OMat, quasi-harmonic to first order, on a structure that the potential relaxed and DFT didn't, at 300 K", "heat capacity: PET-OMat, quasi-harmonic to first order, at constant pressure, on a structure that the potential relaxed and DFT didn't, at 300 K", "linear thermal expansion: PET-OMat, quasi-harmonic to first order, on a structure that the potential relaxed and DFT didn't, at 300 K; a mean over directions", "mean linear thermal expansion: PET-OMat, quasi-harmonic to first order, on a structure that the potential relaxed and DFT didn't; a mean over directions"], "in_general": "The potential, not DFT, relaxes the crystal, whose phonons are calculated with it pulled and pushed. Grüneisen's relation gives the expansion, at the volume of 0 K. A potential's phonons can change erratically with strain. Which axis expands most is often wrong. The potential gives the forces and stresses. Our own scripts relax the crystal and take its compliance and force constants by finite differences, phonopy interpolates those, and the scripts sum over the modes.", "caveats": ["This first-order formula was chosen here over the full quasi-harmonic one because it matched measured expansions better, and this crystal may have been among those compared.", "This is ideal sursassite. The mineral also holds some Ca, Mg and Fe."]}, "structure": {"cell": {"a": 8.65, "b": 5.753, "c": 9.694, "beta": 109.17}, "sites": [["Mn", "2e", 0.2462, 0.25, 0.327], ["Mn", "2e", 0.3352, 0.25, 0.6882], ["Al", "2a", 0, 0, 0], ["Al", "2b", 0.5, 0, 0], ["Al", "2c", 0, 0, 0.5], ["H", "2e", 0.0543, 0.25, 0.7317], ["H", "2e", 0.2076, 0.25, 0.9682], ["H", "2e", 0.4479, 0.25, 0.1761], ["Si", "2e", 0.6568, 0.25, 0.4886], ["Si", "2e", 0.7067, 0.25, 0.806], ["Si", "2e", 0.8073, 0.25, 0.1941], ["O", "2e", 0.0597, 0.25, 0.6308], ["O", "2e", 0.088, 0.25, 0.924], ["O", "2e", 0.4127, 0.25, 0.0673], ["O", "2e", 0.4943, 0.25, 0.3511], ["O", "2e", 0.5714, 0.25, 0.8928], ["O", "2e", 0.5911, 0.25, 0.6323], ["O", "2e", 0.9132, 0.25, 0.0827], ["O", "2e", 0.9496, 0.25, 0.3602], ["O", "4f", 0.1852, 0.5165, 0.1677], ["O", "4f", 0.2279, 0.5137, 0.4997], ["O", "4f", 0.3085, 0.5222, 0.8328]], "relaxed_in": "r²SCAN+U (U = 1.7 eV on Mn)", "starting_structure": "a measured one from the Crystallography Open Database"}, "values": {"mean_linear_thermal_expansion_at_300_K_by_a_learned_potential_in_10⁻⁶/K": 8.7, "mean_linear_thermal_expansion_from_300_to_1000_K_by_a_learned_potential_in_10⁻⁶/K": 10.8, "mean_Grüneisen_parameter_at_300_K_by_a_learned_potential": 1.18, "thermal_pressure_coefficient_at_300_K_by_a_learned_potential_in_MPa/K": 3.17, "Reuss_bulk_modulus_at_300_K_by_a_learned_potential_in_GPa": "119.0 (and 127.4 at 0 K without vibrations)", "heat_capacity_at_constant_pressure_at_300_K_by_a_learned_potential_in_J/(K·mol_of_atoms)": 15.5, "thermal_expansion_along_a_at_300_K_by_a_learned_potential_in_10⁻⁶/K": null, "thermal_expansion_along_b_at_300_K_by_a_learned_potential_in_10⁻⁶/K": null, "thermal_expansion_along_c_at_300_K_by_a_learned_potential_in_10⁻⁶/K": null}, "notes_on_the_results": {"notes": ["Thermal expansion, quasi-harmonic to first order, in the learned potential PET-OMat, which learned PBE. The potential itself relaxed the crystal, to 9.39 Å³ per atom, and every value here is for that structure, which DFT didn't relax. The phonons are on a dense mesh, with the crystal pulled and pushed a little. This tool gives the axes only where the symmetry is clearly orthorhombic or higher. It leaves out electrons, spins, defects, melting and other changes of phase, and any anharmonicity beyond the modes' shift with strain. PET-OMat learned the oxides and fluorides of Mn with a Hubbard U. PET-OMat takes no spins as input, and learned mostly from parallel ones.", "At 300 K the mean linear coefficient is 8.7 × 10⁻⁶/K. The mean coefficient is 3.4 at 100 K, 6.7 at 200 K, 9.8 at 400 K, 10.5 at 500 K, 11.2 at 700 K, 11.7 at 1000 K and 11.8 at 1300 K, and averages 10.8 from 300 to 1000 K. The modes and the stiffness are kept as at 0 K, so a real crystal's coefficient usually rises further when hot.", "At 300 K the coefficient is the mean Grüneisen parameter, 1.18, times the heat capacity, 2.69 J/(K cm³), over three times the bulk modulus, 121.8 GPa by Reuss's bound, all at the volume that zero-point motion gives at 0 K. The first two multiply to the thermal pressure coefficient, by which the pressure rises at fixed volume: 3.17 MPa/K.", "The lowest third of the modes, at 220 cm⁻¹ on average and with 51% of their kinetic energy on O, have a Grüneisen parameter of 1.49, and add 5.4 × 10⁻⁶/K to the mean coefficient. For the middle third (452 cm⁻¹, 72% on O) those are 0.90 and 2.5, and for the highest (1144 cm⁻¹, 45% on O) 0.83 and 0.8.", "Zero-point motion changes the static crystal's volume by +0.84%, and warming to 300 K by a further +0.43%. That takes the bulk modulus from the static crystal's 127.4 GPa to 119.0. The heat capacity at 300 K is 15.3 J/(K·mol of atoms) at constant volume, and 15.5 at constant pressure."]}, "run_times": {"this_calculation": ["The learned potential PET-OMat, relaxation (50 atoms): 24 s on 4 vCPUs (AMD EPYC).", "The learned potential PET-OMat, relaxation, and quasi-harmonic phonons in supercells (50-atom unit cell): 6.0 min on 16 vCPUs (AMD EPYC).", "Together these used 97 vCPU-minutes."]}}